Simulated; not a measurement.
{"material": "amorphous La₆₄Mg₂₉Si₇ oxide", "nominal_atomic_percent": {"La": 26.78, "Mg": 12.13, "O": 58.16, "Si": 2.93}, "how_its_cells_were_made": "The learned potential PET-MAD-S 1.6 cooled 6 melts of about 100 atoms (starting temperature 3700 to 4100 K) at 81 to 90 K/ps, with its pressure corrected to DFT's, to 45% of their starting temperature, and then to 300 K in a few ps. VASP, in r²SCAN+rVV10 without spin, then relaxed each glass's atoms and volume at 0 K. Springs kept the hot anions from pairing. So fast a quench leaves more disorder than a real glass has, and the composition may really crystallise or unmix.", "cells": 6, "density": {"method": "The volume that VASP's r²SCAN+rVV10 gave after the learned potential's quench.", "known_error": "It was 4% from the measured density (root mean square) in 45 oxide glasses and dense films.", "g_per_cm3": 5.47}, "thermal_conductivity": {"method": "Calculated by the harmonic theory of Allen and Feldman, in r²SCAN+rVV10 without spin, by our plane-wave PAW DFT code. That relaxed each cell's atoms again at its volume, to 0.003 eV/Å, and found its force constants by perturbation theory, at 500 eV and Γ. They were interpolated to 4×4×4 wavevectors, with the long-ranged forces of the Born charges. A mode's diffusivity sums its couplings to the others by the heat flux, and we gave that sum's delta function a Gaussian's standard deviation of 0.89 to 0.96 meV, which is four spacings of the lower half of the modes. The modes have Bose–Einstein statistics, and the structure is frozen at every temperature. Anharmonicity, the long free paths of sound waves, any electrons' heat and a film's interfaces are left out.", "known_error": "It usually reads low, and it failed its check on films. For about 55 bulk oxide glasses at room temperature, it gave a median 0.8 of the measured value, and 0.65 to 1.1 for eight in ten. About a quarter of those were measured as diffusivities, which we multiplied by our own heat capacities. For 19 oxide and nitride films the median was 0.8 too, but that range was 0.5 to 1.6, and it predicted the changes between one laboratory's films no better than assuming none. In–Zn and In–Ga–Zn oxides read 0.45 to 0.75, and no oxide of Hf or Zr could be checked. Other temperatures are nearly unchecked, and the cold values can be much lower still, as Si₃N₄'s was at 100 K.", "numerical_tests": "In tests on three to fourteen oxide cells each, other k-points, a higher cutoff or HSE06 moved the value at 300 K by under 2%. Twice the atoms moved Al₂O₃'s by 2%, and SiO₂'s by −1 ± 8%. VASP's force constants, with our own sum, agreed within 3% in two cells.", "cautions": ["Some of these results are doubtful; see the notes after them."], "at_300_k_w_per_m_k": 0.777, "its_standard_error_over_the_cells": 0.007, "by_cell_at_300_k_w_per_m_k": {"1": 0.791, "2": 0.754, "3": 0.777, "4": 0.801, "5": 0.776, "6": 0.761}, "thermal_diffusivity_at_300_k_mm2_per_s": 0.355, "by_temperature_w_per_m_k": {"100 K": 0.428, "150 K": 0.573, "200 K": 0.67, "250 K": 0.734, "300 K": 0.777, "400 K": 0.826, "500 K": 0.853, "600 K": 0.868}, "notes_on_the_results": {"cautions": ["In cells 1, 2, 4, 5 and 6, some interpolated modes away from Γ are imaginary, and are left out.", "In cell 1, halving or doubling the Gaussian changes the value at 100 K by 11%."]}}, "minimum_thermal_conductivity": {"method": "Cahill and Pohl's formula, for comparison, with the speeds of sound from Voigt's averages of VASP's r²SCAN+rVV10 elastic constants. For those a learned potential proposed how the ions follow a strain.", "known_error": "For about 75 oxides and nitrides, the value at 300 K was a median 1.0 times the measured one, and 0.7 to 1.6 for eight in ten. Such cells' Young's moduli average about a fifth under the measured ones, so the speeds are probably a tenth low.", "longitudinal_and_transverse_speeds_km_per_s": [4.75, 2.35], "at_300_k_w_per_m_k": 0.78, "at_high_temperature_w_per_m_k": 0.85}, "thermodynamics": {"method": "Our harmonic sums over the same r²SCAN+rVV10 modes of our DFT code, at constant volume.", "known_error": "They weren't checked against measurements. They leave out anharmonicity, expansion, the glass transition and the configurational entropy.", "heat_capacity_j_per_g_k": {"100 K": 0.189, "150 K": 0.273, "200 K": 0.332, "250 K": 0.372, "300 K": 0.401, "400 K": 0.435, "500 K": 0.455, "600 K": 0.466}, "vibrational_entropy_at_300_k_j_per_k_and_mole_of_atoms": 23.5, "zero_point_energy_mev_per_atom": 58.2}, "vibrations": {"method": "Our sums over the same harmonic r²SCAN+rVV10 modes and Allen–Feldman diffusivities of our DFT code, with the cells pooled. A participation ratio is 1 where all atoms share a mode's energy equally.", "known_error": "They weren't checked against measurements. In four cells of various glasses, VASP's wavenumbers agreed within about 5 cm⁻¹ (root mean square). So small a cell describes the lowest band poorly, and overstates a localised mode's participation ratio.", "columns": ["per cent of the modes", "their mean diffusivity in mm²/s", "per cent of the conductivity at 300 K", "their mean participation ratio at Γ", "per cent of the infrared intensity at Γ, by the Born charges of every cell"], "by_wavenumber_per_cm": {"0 to 100": [13.2, 0.561, 25.5, 0.23, 2.4], "100 to 200": [21.1, 0.365, 25.9, 0.34, 15.1], "200 to 300": [19.4, 0.302, 18.2, 0.4, 29.9], "300 to 400": [17.3, 0.313, 15.1, 0.36, 22.5], "400 to 500": [11.5, 0.318, 8.8, 0.35, 12.2], "500 to 600": [10.2, 0.27, 5.6, 0.29, 6.8], "600 to 700": [3.2, 0.139, 0.8, 0.1, 2.7], "700 to 800": [0.2, 0.038, 0.0, 0.03, 0.3], "800 to 900": [1.9, 0.022, 0.0, 0.04, 2.9], "900 to 1000": [1.9, 0.049, 0.1, 0.04, 4.9], "1000 to 1100": [0.1, 0.023, 0.0, 0.03, 0.3]}}, "dielectric_response": {"method": "Perturbation theory in r²SCAN+rVV10 by our DFT code, on a shifted 2×2×2 mesh, with the ions' part from the harmonic modes at Γ. One soft mode can dominate that part in a cell, so these are medians over every cell.", "known_error": "These weren't themselves checked against measurements. In 356 oxide cells both constants were a median 2% above those of a method in VASP, whose static constant erred by about 25% against measured oxides. That one was 1.6 to 1.8 times too high for five of nine films with much La or Zr, and only 0.4 to 0.6 of the four highest measured constants, those of Nb₂O₅, SrTa₂O₆, LaLuO₃ and a bismuth borate.", "electronic_dielectric_constant": 3.93, "static_dielectric_constant": 22.7, "mean_born_charges_e": {"La": 4.0, "Mg": 1.97, "O": -2.4, "Si": 3.05}}, "run_times": ["r²SCAN+rVV10 relaxation, perturbation theory with a field and Allen–Feldman sums in our DFT code, 6 runs (98 to 103 atoms): 555 to 809 s each on 16 vCPUs (AMD EPYC)."]}